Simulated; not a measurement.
{"formula": "In3TeCl7", "space_group": "Cm", "property": "spin–orbit splittings at the band edges", "method": {"name": "r²SCAN with spin–orbit coupling", "program": "dft", "known_error": "In our tests on 11 semiconductors with no atom heavier than tellurium, r²SCAN's split-off energies were typically 5% under the measured ones (in Carrier and Wei, arXiv:cond-mat/0403409), while its gaps are usually too narrow, and its spin splittings have had only one test against measurement (Sakano et al., arXiv:1205.3005)."}, "notes": ["The bands, and so the gap, were made self-consistent with spin–orbit coupling, with no atom moved.", "Coordinates of k are in the reciprocal axes of the conventional cell.", "The remaining notes are on the crystal's structure and ground state.", "The gap of a halide in r²SCAN+rVV10 is typically 25 to 35% too narrow, by our tests.", "With spin–orbit coupling a gap in r²SCAN+rVV10 is usually too narrow, so it needn't be nearer the real one than the gap without."], "caution": "Some of these results are doubtful; see the notes after them.", "values": {"r²SCAN_gap_without_the_coupling_eV": 2.59, "r²SCAN_gap_with_the_coupling_eV": 2.46, "valence_top_at": "near k = (0.01, 0.05, −0.01)", "conduction_bottom_at": "Γ", "valence_spin_splitting_meV": 42, "valence_spin_splitting_coefficient_α_eV_Å": 0.55, "conduction_spin_splitting_meV": 0, "conduction_spin_splitting_coefficient_α_eV_Å": 0.22}, "structure": {"cell": {"a": 13.206, "b": 7.62, "c": 8.916, "beta": 136.37}, "sites": [["In", "2a", 0, 0, 0], ["In", "4b", 0.2378, 0.239, 0.9931], ["Te", "2a", 0.3052, 0, 0.2936], ["Cl", "2a", 0.1934, 0, 0.7456], ["Cl", "2a", 0.7104, 0, 0.7557], ["Cl", "2a", 0.7634, 0, 0.1951], ["Cl", "4b", 0.459, 0.2661, 0.7517], ["Cl", "4b", 0.5061, 0.2591, 0.2029]], "relaxed_in": "r²SCAN+rVV10", "starting_structure": "a calculated one from the Alexandria database"}, "ground_state": {"method": "r²SCAN+rVV10", "program": "dft", "energy_above_hull_meV_per_atom": 37, "magnetic_order": "none"}, "notes_on_the_results": {"notes": ["Without the coupling, the valence edge at Γ has three levels within 319 meV. With it, the second pair of levels there lies 193 meV lower than the first, and the third 663 meV lower. The closest fit to one threefold level has a split-off energy of 519 meV. That doesn't count as a value, since levels so far apart may be unrelated, and fit by chance.", "Without the coupling, the conduction edge isn't a threefold level that lies clear of the other bands, so it gets no split-off energy.", "Spins at the valence edge: the band's two branches lie 42 meV apart. The edge lies 0.042 Å⁻¹ from Γ, where time reversal makes them meet, and 11 meV higher than the band there. Near Γ they part by 2αk, with a linear coefficient α of 0.55 eV Å along [0 1 0], 0.20 roughly along [0 0 1], and next to nothing at right angles to both. The spins keep mostly to one axis, roughly along [1 0 3]. Their component along it makes up 94% of their squared length, with each direction of k weighted by its splitting squared. But the spin–orbit field that splits the branches keeps less to one axis than the spins do, since they follow it more fully along some axes than along others. The field's share, which is the largest α² over the sum of α² along α's three principal axes, is 88%, and counts as the overall share. Rashba's pattern makes up 72% of the spins' squared length, with the same weights.", "Spins at the conduction edge: the band's two branches lie within 1 meV of each other. Near Γ they part by 2αk, with a linear coefficient α of 0.22 eV Å along [3 0 2], 0.06 along [0 1 0], and next to nothing at right angles to both. The spins keep mostly to one axis, along [0 1 0]. Their component along it makes up 91% of their squared length, with each direction of k weighted by its splitting squared. Rashba's pattern makes up 71% of the spins' squared length, with the same weights."]}, "run_times": {"this_property": ["r²SCAN single point, 2 runs (11 atoms): 10 s (32 k-points) and 29 s (5×5×5 k-mesh) on 4 vCPUs (Intel Xeon).", "r²SCAN single point with band energies (11 atoms, 32 k-points, bands at 75 k-points): 10 s on 16 vCPUs (AMD EPYC).", "r²SCAN single point with band energies (11 atoms, 32 k-points, bands at 11 k-points): 15 s on 4 vCPUs (Intel Xeon).", "r²SCAN+SOC single point with band energies (11 atoms, 32 k-points, with a search for the band edges over many further k-points): 45 s on 16 vCPUs (Intel Xeon).", "Together these used 18 vCPU-minutes."]}}